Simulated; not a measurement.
{"formula": "Cs4Rb2SbAs", "space_group": "P-6m2", "property": "effective masses", "method": {"name": "r²SCAN+rVV10 without spin–orbit coupling or phonons, as the bare bands' conductivity masses, averaged over each edge's carriers at 300 K", "program": "The DFT code and BoltzTraP2 26.3.1"}, "notes": ["A carrier's mass is the harmonic mean over directions.", "The distance to the next band is the least at one k-point, among the states within 0.1 eV of the edge.", "Spin–orbit coupling on its heavy atoms can change the masses markedly."], "caution": "Some of these results are doubtful; see the notes after them.", "structure": {"cell": {"a": 6.219, "c": 11.519}, "sites": [["Cs", "2g", 0, 0, 0.3376], ["Cs", "2h", "1/3", "2/3", 0.1718], ["Rb", "1e", "2/3", "1/3", 0], ["Rb", "1f", "2/3", "1/3", 0.5], ["Sb", "1a", 0, 0, 0], ["As", "1d", "1/3", "2/3", 0.5]], "relaxed_in": "r²SCAN+rVV10", "starting_structure": "a calculated one from the Open Quantum Materials Database"}, "values": {"electron_mass_mₑ": 0.21, "electron_masses_by_direction_mₑ": {"in the ab plane": 0.22, "along c": 0.2}, "electron_density_of_states_mass_mₑ": 0.2, "effective_density_of_conduction_states_at_300_K_per_cm3": 2.2e+18, "conduction_bottom_at": "Γ", "distance_to_the_next_conduction_band_eV": 1.55, "hole_mass_mₑ": 1.9, "hole_masses_by_direction_mₑ": {"in the ab plane": 1.9, "along c": 1.9}, "hole_density_of_states_mass_mₑ": 3.5, "effective_density_of_valence_states_at_300_K_per_cm3": 1.6e+20, "valence_top_at": "M", "distance_to_the_next_valence_band_eV": 0.04}, "ground_state": {"method": "r²SCAN+rVV10", "program": "dft", "energy_above_hull_meV_per_atom": 16, "magnetic_order": "none"}, "notes_on_the_results": {"notes": ["The gap of these bands, 0.27 eV, is well under HSE06's with spin–orbit coupling, 0.53, so a light band's mass is probably too light.", "The remaining notes are on the crystal's structure and ground state.", "In r²SCAN+rVV10, a gap as narrow as this crystal's is often half the real one, or less."], "on_the_method": {"known_error": "These bands' gap is far from HSE06's, which our tests don't cover, and a light band's mass can then be off by a factor of two or more."}}, "run_times": {"this_property": ["r²SCAN+rVV10 single point with band energies, 3 runs (8 atoms, 75 k-points): from 20 s (bands at 13 k-points) to 44 s (bands at 24 k-points) on 4 vCPUs (Intel Xeon), summing to 94 s.", "r²SCAN+rVV10 single point with band energies, 3 runs (8 atoms, 75 k-points): from 7 s (bands at 131 k-points) to 20 s (bands at 320 k-points) on 16 vCPUs (AMD EPYC), summing to 41 s.", "BoltzTraP2, band interpolation and Boltzmann transport (8 atoms, 6 bands, 169 irreducible k-points): 12 s on 4 vCPUs (AMD EPYC).", "Together these used 18 vCPU-minutes."]}}